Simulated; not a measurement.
{"property": "formation energy and charge levels of a defect in a 2D semiconductor or insulator", "host": "monolayer HfSe₂ (1T)", "formula": "HfSe2", "defect": "an interstitial of Cu inside the layer", "symbol": "Cu_i", "series": ["Interstitials in monolayer HfSe₂, with what is put in changing", "Monolayers with Cu as an interstitial, with the host changing"], "method": "Plane-wave PAW DFT, on a free-standing monolayer that repeats only in its plane, with no symmetry and no vibrations. r²SCAN+rVV10 made 7 rough relaxations in a cell of 36 sites at one k-point, from different sites, and from the lowest neutral shapes among 120 relaxations in a learned potential. The search had no starts from the learned potential PET-MAD. In 3,051 other cases its starts gave a neutral form over 0.1 eV (4% of a typical gap) below the other first starts' in 1.0%, and such a form of another defect in 2.4%. That test covered only neutral states.", "no_result": "No interstitial was found, since from every start the neutral atom came out of the layer or displaced another. In the lowest of their ends: One Cu lies 0.25 Å beyond the sheet's outer plane of atoms, in line with a site of Se on the sheet's far side along the normal, with 3 Se at 2.31 Å and 3 Hf at 2.83 (×2) and 2.86 Å.", "run_times": ["r²SCAN+rVV10 single point (36 atoms): 17 s on 4 vCPUs (AMD EPYC).", "r²SCAN+rVV10 rough relaxations of the search, up to eight in turn, in the DFT code, 2 runs (37 atoms): 242 to 990 s each on 4 vCPUs (AMD EPYC 9755).", "relaxations with a learned potential, and not DFT (37 atoms): 4 s on one shared H100."]}